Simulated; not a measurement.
{"formula": "IrPd5Zn6", "space_group": "Cmmm", "property": "optical response and colour of a metal", "method": {"name": "r²SCAN", "program": "dft", "known_error": "In our tests on 21 metals, its reflectance near 633 nm missed the measured one by 4 percentage points in the median, but by 19 to 28 in copper, TiN and AuAl₂, and in an earlier test by 38 in VN."}, "notes": ["The spectrum is that of independent particles, without local fields or spin–orbit coupling. The free electrons' damping isn't calculated, but taken as 0.1 eV. The transitions between bands are smeared by 0.1 eV, and their lifetimes, which would smooth peaks and dips, are left out.", "A reflectance is a flat surface's at normal incidence, and the colour is that of its mirror reflection in daylight. They and ε are means over polarisations. The film is free-standing and has that mean ε, and the sunlight is AM1.5G. The sphere is far smaller than the wavelength, and a value for a range is a mean over photon energy.", "The lowest plasmon is taken as the first energy at which ε₁ rises through zero with an ε₂ under 2, or under 5 if that zero is sharp."], "structure": {"cell": {"a": 4.296, "b": 12.892, "c": 5.988}, "sites": [["Ir", "2a", 0, 0, 0], ["Pd", "2d", 0, 0, 0.5], ["Pd", "4i", 0, 0.3321, 0], ["Pd", "4j", 0, 0.3308, 0.5], ["Zn", "4l", 0, 0.5, 0.2471], ["Zn", "8n", 0, 0.1646, 0.2483]], "relaxed_in": "r²SCAN", "starting_structure": "a calculated one from the Alexandria database"}, "values": {"unscreened_plasma_energy_of_free_electrons_eV": 5.63, "least_unscreened_plasma_energy_over_polarisations_eV": 5.5, "polarisation_of_plasmon_and_onset": "none, as they are those of the mean ε", "lowest_plasmon_eV": null, "interband_onset_eV": null, "reflectance_percent": {"450 nm": 50, "550 nm": 53, "633 nm": 55, "650 nm": 55}, "permittivity_at_633_nm": {"ε1": -3.8, "ε2": 14}, "interband_ε2": {"0.5 eV": 57, "0.75 eV": 35, "1 eV": 20, "1.25 eV": 17, "1.5 eV": 15, "2 eV": 14, "3 eV": 10, "5 eV": 6.8}, "plasmonic_quality_−ε1/ε2_at_633_nm": 0.27, "colour_CIELAB": {"L*": 78, "a*": 0, "b*": 3, "C*": 3}, "sunlight_absorbed_by_an_opaque_piece_percent": 36, "daylight_through_a_10_nm_film_percent": 31, "width_of_hyperbolic_range_eV": 0.0, "absorption_of_a_small_sphere_in_water_um2_per_um3": {"400 to 700 nm": 22, "700 to 1350 nm": 6.3}, "mean_interband_ε2_from_800_to_2500_nm": 25}, "ground_state": {"method": "r²SCAN", "program": "dft", "energy_above_hull_meV_per_atom": 1, "magnetic_order": "none"}, "notes_on_the_results": {"notes": ["The free electrons' plasma energy is 5.63 eV (5.8 along a, 5.5 along b and 5.5 along c). The mean ε₁ first rises through zero at 4.21 eV, but with an ε₂ of 5.4 that is too damped to count as a plasmon. The mean ε has no plasmon up to 24 eV.", "Up to 8 eV, the mean ε₂ of the transitions between bands has a local peak of 7.5 at 5.2 eV. It is already over 1 at 0.3 eV, the lowest energy that is looked at, so no onset is given.", "At 633 nm, depending on the polarisation, it reflects 57% along a, 57% along b and 51% along c, a contrast of 6 points.", "Between 0.5 and 5 eV, a small sphere of it in water absorbs with its most prominent peak at 4.00 eV, where its cross-section for each volume is 60 μm² per μm³ and ε is −0.95 + 5.7i for the polarisation that absorbs most. The sphere's plasmon needs ε₁ near −3.5 and a small ε₂.", "From 4.18 eV to 4.29 eV, ε₁ is negative for one polarisation and positive for another, and that is the widest of several such stretches. But to count as hyperbolic it has to be larger in size than ε₂ in both, and no such range is 0.05 eV wide. Within that stretch it comes nearest at 4.23 eV, where ε is 0.19 + 5.3i along a, 0.20 + 5.3i along b and −0.18 + 5.3i along c."]}, "run_times": {"this_property": ["r²SCAN single point with independent-particle optics (12 atoms, 420 k-points, 210-point k-mesh for the optics, 174 bands, k·p interpolation between the k-points): 2.3 min on 4 vCPUs (AMD EPYC)."]}}